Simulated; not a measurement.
{"formula": "Y3Rh7Ge4", "space_group": "C2/m", "property": "optical response and colour of a metal", "method": {"name": "r²SCAN", "program": "dft", "known_error": "In our tests on 21 metals, its reflectance near 633 nm missed the measured one by 4 percentage points in the median, but by 19 to 28 in copper, TiN and AuAl₂, and in an earlier test by 38 in VN."}, "notes": ["The spectrum is that of independent particles, without local fields or spin–orbit coupling. The free electrons' damping isn't calculated, but taken as 0.1 eV. The transitions between bands are smeared by 0.1 eV, and their lifetimes, which would smooth peaks and dips, are left out.", "A reflectance is a flat surface's at normal incidence, and the colour is that of its mirror reflection in daylight. They and ε are means over polarisations. The film is free-standing and has that mean ε, and the sunlight is AM1.5G. The sphere is far smaller than the wavelength, and a value for a range is a mean over photon energy.", "The lowest plasmon is taken as the first energy at which ε₁ rises through zero with an ε₂ under 2, or under 5 if that zero is sharp. The strongest peak of energy loss can lie far higher. Over 8 eV ε₁ often grazes zero, so the plasmon can be many eV wide, and another zero could have counted. Its energy hasn't been tested against measurement."], "structure": {"cell": {"a": 15.293, "b": 4.043, "c": 9.299, "beta": 124.92}, "sites": [["Y", "2a", 0, 0, 0], ["Y", "4i", 0.3318, 0, 0.3367], ["Rh", "2c", 0, 0, 0.5], ["Rh", "4i", 0.1623, 0, 0.4237], ["Rh", "4i", 0.3056, 0, 0.9583], ["Rh", "4i", 0.4933, 0, 0.7217], ["Ge", "4i", 0.1124, 0, 0.8357], ["Ge", "4i", 0.3338, 0, 0.7232]], "relaxed_in": "r²SCAN", "starting_structure": "a calculated one from the Alexandria database"}, "values": {"unscreened_plasma_energy_of_free_electrons_eV": 2.47, "least_unscreened_plasma_energy_over_polarisations_eV": 2.04, "polarisation_of_plasmon_and_onset": "in the direction in which the crystal conducts best", "lowest_plasmon_eV": 15.73, "interband_onset_eV": null, "reflectance_percent": {"450 nm": 53, "550 nm": 57, "633 nm": 57, "650 nm": 57}, "permittivity_at_633_nm": {"ε1": -0.37, "ε2": 24}, "interband_ε2": {"0.5 eV": 84, "0.75 eV": 52, "1 eV": 36, "1.25 eV": 32, "1.5 eV": 29, "2 eV": 23, "3 eV": 12, "5 eV": 7.0}, "plasmonic_quality_−ε1/ε2_at_633_nm": 0.02, "colour_CIELAB": {"L*": 80, "a*": -1, "b*": 3, "C*": 3}, "sunlight_absorbed_by_an_opaque_piece_percent": 42, "daylight_through_a_10_nm_film_percent": 21, "width_of_hyperbolic_range_eV": 0.0, "absorption_of_a_small_sphere_in_water_um2_per_um3": {"400 to 700 nm": 15, "700 to 1350 nm": 4.6}, "mean_interband_ε2_from_800_to_2500_nm": 42}, "ground_state": {"method": "r²SCAN", "program": "dft", "energy_above_hull_meV_per_atom": 0, "magnetic_order": "none"}, "notes_on_the_results": {"notes": ["The free electrons' plasma energy is 2.47 eV (3.0 along b, 2.3 at 15° from a and 2.0 at 19° from c). The plasmon is given for light polarised in the direction in which the crystal conducts best. That polarisation's ε₁ first rises through zero at 0.58 eV, but with an ε₂ of 50 that is too damped to count as a plasmon. The lowest zero that is sharp, or has little loss, is the plasmon at 15.73 eV.", "For light polarised in the direction in which the crystal conducts best, the ε₂ of the transitions between bands is already over 1 at 0.3 eV, the lowest energy that is looked at, so no onset is given. A clear window, in which it stays under 1 just above the plasmon, is looked for only where the plasmon lies under 5 eV.", "At 633 nm, by axis, ε is −3.2 + 24i at 17° from c, −0.19 + 20i at 52° from a and 2.3 + 28i along b. Depending on the polarisation, the reflectance runs from 54 to 59%, a contrast of 5 points.", "The absorption of a small sphere of it in water has no strong, clear peak between 0.5 and 5 eV, but rises to 61 μm² per μm³ by 5 eV. The sphere's plasmon needs ε₁ near −3.5 and a small ε₂.", "From 3.82 eV to 6.88 eV, ε₁ is negative for one polarisation and positive for another, and that is the widest of several such stretches. But to count as hyperbolic it has to be larger in size than ε₂ in both, and no such range is 0.05 eV wide. Within that stretch it comes nearest at 4.80 eV, where ε is −0.89 + 6.5i along b and 1.1 + 8.1i nearly perpendicular to the ab plane."]}, "run_times": {"this_property": ["r²SCAN single point with independent-particle optics (14 atoms, 288 k-points, 226 bands, k·p interpolation between the k-points): 2.3 min on 16 vCPUs (AMD EPYC)."]}}